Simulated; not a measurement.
{"formula": "SrSeO3", "space_group": "P2_1/c", "property": "lattice thermal conductivity", "of": {"temperature_K": 600}, "method": {"name": "the phonons' Boltzmann equation with three-phonon, four-phonon and isotope scattering, and wave-like tunnelling between branches, on forces from r²SCAN+rVV10", "program": "The DFT code, phono3py 4.13 and FourPhonon 1.3, with our own scripts for the force constants", "known_error": "In our tests near 300 K, some in PBEsol, crystals that were too anharmonic for this method or had imaginary modes came out at 0.3 to 4 times the measured value."}, "notes": ["The crystal is taken as perfectly ordered, and any mixing of its elements on one kind of site, as in a solid solution, would usually lower the conductivity, and greatly if their masses differ widely.", "An element's sites are numbered in the order in which the structure lists them.", "Wavevectors q are in the reciprocal axes of the conventional cell.", "The remaining notes are on the crystal's structure and ground state.", "The gap in r²SCAN+rVV10 is typically 20 to 30% too narrow, by our tests."], "caution": "Some of these results are doubtful; see the notes after them.", "structure": {"cell": {"a": 5.706, "b": 6.486, "c": 8.132, "beta": 95.38}, "sites": [["Sr", "4e", 0.1454, 0.215, 0.1746], ["Se", "4e", 0.3424, 0.6927, 0.0823], ["O", "4e", 0.0966, 0.6584, 0.5973], ["O", "4e", 0.3539, -0.0628, 0.7657], ["O", "4e", 0.2296, 0.5087, 0.9479]], "relaxed_in": "r²SCAN+rVV10", "starting_structure": "a calculated one from the Alexandria database"}, "values": {"conductivity_W_per_m_K": null}, "ground_state": {"method": "r²SCAN+rVV10", "program": "dft", "energy_above_hull_meV_per_atom": 71, "magnetic_order": "none"}, "notes_on_the_results": {"notes": ["The conductivity isn't settled, since at 600 K the calculated widths of its phonons are on average 25.8% of their frequencies, counting none as over 100%, and we trust this perturbation theory only up to 8%. Without four-phonon scattering, whose calculated rates are unsure once they are so high, the mean width would be 13.6%. The fitted force constants give no imaginary phonon.", "The solution itself came to 0.64 W/(m K), as a mean over directions. That and the figures below may be far off, and count as no values. In our tests, crystals that were too anharmonic mostly came out at 0.4 to 0.9 times their measured conductivities, but CuI at 4 times. The force constants were fitted to the forces in 70 randomly displaced supercells, with Born charges found by perturbation theory with r²SCAN.", "By direction, the solution came to 0.58 W/(m K) along a, 0.68 along b and 0.67 along c.", "The heat capacity is 2.57 MJ/(m³ K). In displacements as large as classical thermal motion's, the cubic forces are 22% of the harmonic ones. The strongest bonds set that figure, which says little of a loosely held atom. Over all the modes, most of which carry little heat, the phonons' widths are on average 25.8% of their frequencies, and would be 13.6% without four-phonon scattering. Four-phonon collisions make 42% of the scattering of those that carry the heat.", "Half of the heat is carried by phonons below 97 cm⁻¹, and nine tenths below 464, in a spectrum that reaches 819 and whose widest gap runs from 468 to 683. Half is carried by free paths of over 0.23 nm, in modes that hold 6.0% of the heat capacity. Half is carried by phonons that are faster than 1.3 km/s, and half by those that live longer than 0.21 ps. These medians follow whichever modes still carry the heat, so more scattering can raise them.", "By frequency, in steps of 100 cm⁻¹ from zero, the shares of the heat are 51, 22, 5, 3, 9, 0, 1 and 8%, with 1% above 800. By branch, counted from the lowest at each wavevector, the first 6 carry 9, 21, 6, 2, 2 and 2%, and the other 54 together 57%.", "These are the 8 modes with the largest shares of the heat on this mesh of 315 wavevectors, each with its number of equivalent wavevectors, its frequency, speed and lifetime, and their joint share: branch 2 at q = (1/9, 0, 0), ×2, 16 cm⁻¹, 2.4 km/s, 4.7 ps, 3.4%; branch 2 at q = (0, 1/7, 0), ×2, 16 cm⁻¹, 2.1 km/s, 4.7 ps, 3.2%; branch 2 at q = (0, 1/7, 1/5), ×4, 32 cm⁻¹, 2.9 km/s, 1.2 ps, 2.9%; branch 2 at q = (0, 0, 1/5), ×2, 19 cm⁻¹, 2.3 km/s, 2.9 ps, 2.7%; branch 2 at q = (1/9, 1/7, 0), ×4, 24 cm⁻¹, 2.8 km/s, 1.2 ps, 2.4%; branch 1 at q = (0, 0, 1/5), ×2, 18 cm⁻¹, 2.3 km/s, 2.0 ps, 1.9%; branch 2 at q = (1/9, 1/7, −1/5), ×4, 31 cm⁻¹, 2.4 km/s, 0.90 ps, 1.3%; branch 2 at q = (1/9, 0, −1/5), ×2, 17 cm⁻¹, 1.8 km/s, 2.2 ps, 1.1%. The modes nearest Γ also stand for the longer waves that the mesh misses, so their shares, and those of the lowest frequencies, depend on the mesh. The four-phonon rates are sampled at random, so the lifetime and share of a mode that is scattered mostly that way can be far off.", "It would be 18% higher without four-phonon scattering, the same with one isotope of each element, and the same by relaxation times, which treat every collision as resisting the flow. Tunnelling between modes gives 84% of it, or 0.54 W/(m K), which is left out of the shares of the heat above. In grains of 100 nm, whose walls scatter every phonon, it is 0.64 W/(m K), or 100% as much. That includes 0.54 W/(m K) of tunnelling, which was calculated again with the walls' scattering added to the modes' widths. Of the heat in those grains, tunnelling aside, half is carried below 99 cm⁻¹ and nine tenths below 466, and the lowest three branches carry 36%. With tunnelling, the conductivity within such a grain is 0.57 W/(m K) along a, 0.68 along b and 0.67 along c. Tunnelling isn't calculated again for the mean values without four-phonon scattering and with one isotope of each element, but is held at 0.54 W/(m K).", "By the fitted force constants, the lowest optical mode at Γ is 41 cm⁻¹, moving the atoms mostly along a, with 57% of its kinetic energy on Sr, 33% on O (25% on O2) and 11% on Se; and the lowest mode of the waves that double the cell, at q = (0, 1/2, 0), is 15 cm⁻¹, with 51% of its kinetic energy on Sr, 29% on O (18% on O2) and 19% on Se. Under 40 cm⁻¹ the fit can be off by tens of cm⁻¹, and can hide a weak instability. A mode can be low because its atoms are heavy, so these shares needn't show which atom is held most loosely.", "At 600 K its phonons are strongly damped. Heat then also shifts their frequencies, which is left out, and can change the value by a third or more.", "In its harmonic spectrum, by frozen waves, a mode at Γ or on the zone's boundary is too soft, beside the calculation's noise, to be sure of its frequency or that it's real.", "The remaining notes are on the crystal's structure and ground state.", "The crystal's relaxation moved far from the starting structure.", "The crystal's strongest bonds, judged by their lengths, formed layers before its relaxation, and now form a three-dimensional network.", "The crystal lies 71 meV per atom above another structure of this formula, a measured one (COD 2213989) in space group P2_1/m."]}, "run_times": {"this_property": ["Drawing of randomly displaced supercells: 2 s on 4 vCPUs (AMD EPYC).", "r²SCAN+rVV10 single point, 74 runs: from 8 s (100 atoms, 2 k-points) to 45 s (100 atoms, 6 k-points) on 16 vCPUs, summing to 26 min.", "r²SCAN DFPT permittivity and Born charges with their ground state (20 atoms, 36 k-points, further k-points of its own for the field's response): 15 s on 16 vCPUs (Intel Xeon).", "phono3py and FourPhonon, phonon Boltzmann transport with three-phonon scattering and randomly sampled four-phonon processes, after a fit of force constants to given forces (20 atoms, 315 three-phonon q-points): 3.2 min on 16 vCPUs (AMD EPYC).", "Together these used 7.8 vCPU-hours."]}}